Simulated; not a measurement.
{"formula": "V2O3", "space_group": "C2/c", "property": "the elastic constants, and the bulk, shear and Young's moduli", "method": {"name": "small strains, starting from the crystal as relaxed in PBE+U (U = 2.4 eV on V)", "program": "our DFT code", "run_in": "PBE+U", "as_run": ["Our DFT code strained the relaxed crystal, in PBE+U."], "by_quantity": ["elastic constant C₁₁, elastic constant C₁₂, elastic constant C₁₃, elastic constant C₃₃, elastic constant C₄₄, elastic constant C₆₆: PBE+U; in the listed cell's axes, as a mean over any domains of the calculated C2/c structure"], "in_general": "The cell is strained slightly along each independent direction, its atoms are relaxed, and the elastic constants are read from the stresses, in the ground state's own method and magnetic order. The moduli are Hill's means for a dense polycrystal at 0 K. They say how a perfect crystal gives at first, and nothing of when it yields or breaks. Our DFT code, VASP or ABINIT gives the forces and stresses, and our own scripts fit the constants to them. Outside our DFT code they also relax the atoms, and they correct VASP's stress for its cutoff."}, "notes": ["Our DFT code strained the relaxed crystal, in PBE+U."], "values": {"bulk_modulus_in_GPa": 196, "shear_modulus_in_GPa": 87, "Young's_modulus_in_GPa": 227}, "structure": {"cell": {"a": 8.722, "b": 5.12, "c": 5.598, "beta": 123.28}, "sites": [["V", "8f", 0.0962, 0.2472, 0.0494], ["O", "4e", 0, 0.0678, 0.25], ["O", "8f", 0.1522, 0.3999, 0.7573]], "relaxed_in": "PBE+U (U = 2.4 eV on V)", "starting_structure": "a measured one from the Crystallography Open Database"}, "notes_on_the_results": {"notes": ["Elastic constants in GPa (atoms relaxed under strains of about 1%, x along a and y in the plane of a and b): C₁₁ = 354, C₁₂ = 123, C₁₃ = 152, C₂₂ = 289, C₂₃ = 135, C₃₃ = 309, C₄₄ = 91.0, C₅₅ = 88.2, C₆₆ = 79.3, C₁₅ = −6.6, C₂₅ = −5.4, C₃₅ = −6.7, C₄₆ = −12.6.", "A polycrystal, by Hill's mean: bulk modulus 196 GPa, shear modulus 87.0 GPa, Young's modulus 227 GPa, Poisson's ratio 0.31."]}, "run_times": {"this_calculation": ["Our DFT code, PBE+U relaxation in a fixed cell for the elastic constants, 9 runs (20 atoms, 240 k-points, spin-polarised): from 57 s (2 steps) to 15 min (6 steps) on 16 vCPUs (Intel Xeon), summing to 63 min."]}}